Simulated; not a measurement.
{"formula": "LiH2Cl", "space_group": "Amm2", "property": "effective masses", "method": {"name": "r²SCAN+rVV10 without spin–orbit coupling or phonons, as the bare bands' conductivity masses, averaged over each edge's carriers at 300 K", "program": "The DFT code and BoltzTraP2 26.3.1", "known_error": "We have no test on bands as narrow as its holes', whose masses depend strongly on the functional, and whose real carriers often hop as small polarons, while in our tests the electrons' masses of 12 semiconductors were 8% off HSE06's."}, "notes": ["The layers lie in the bc plane.", "A carrier's mass is the harmonic mean over directions.", "The distance to the next band is the least at one k-point, among the states within 0.1 eV of the edge.", "Coordinates of k are in the reciprocal axes of the conventional cell.", "The remaining notes are on the crystal's structure and ground state.", "The gap in r²SCAN+rVV10 is typically 20 to 30% too narrow, by our tests."], "structure": {"cell": {"a": 4.955, "b": 4.033, "c": 6.729}, "sites": [["Li", "2a", 0, 0, 0], ["H", "4e", 0.5, 0.0927, 0.0257], ["Cl", "2a", 0, 0, 0.6605]], "relaxed_in": "r²SCAN+rVV10", "starting_structure": "a calculated one from the Alexandria database"}, "values": {"electron_mass_mₑ": 1.0, "electron_masses_by_direction_mₑ": {"along b": 0.79, "along a": 1.2, "along c": 1.2}, "electron_mass_within_layers_mₑ": 0.95, "electron_density_of_states_mass_mₑ": 1.7, "effective_density_of_conduction_states_at_300_K_per_cm3": 5.4e+19, "conduction_bottom_at": "zone-boundary point k = (0, 0.5, 0.5)", "distance_to_the_next_conduction_band_eV": 1.65, "hole_mass_mₑ": 6.5, "hole_masses_by_direction_mₑ": {"along a": 4.4, "along c": 7.6, "along b": 9.7}, "hole_mass_within_layers_mₑ": 8.5, "hole_density_of_states_mass_mₑ": 11, "effective_density_of_valence_states_at_300_K_per_cm3": 9.6e+20, "valence_top_at": "near k = (0, 0.31, 1)", "distance_to_the_next_valence_band_eV": 0.06}, "ground_state": {"method": "r²SCAN+rVV10", "program": "dft", "energy_above_hull_meV_per_atom": 74, "magnetic_order": "none"}, "notes_on_the_results": {"notes": ["The remaining notes are on the crystal's structure and ground state.", "The crystal's relaxation began in space group Pm with 4 atoms in the primitive cell, and ended within 0.03 Å of the higher symmetry of space group Amm2."]}, "run_times": {"this_property": ["r²SCAN+rVV10 single point with band energies, 5 runs (4 atoms, 144 k-points): from 5 s (bands at 222 k-points) to 11 s (bands at 320 k-points) on 4 vCPUs (Intel Xeon), summing to 42 s.", "BoltzTraP2, band interpolation and Boltzmann transport (4 atoms, 4 bands, 716 irreducible k-points): 15 s on 4 vCPUs (Intel Xeon).", "Together these used 3.8 vCPU-minutes."]}}